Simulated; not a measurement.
{"material": "amorphous SiO₂/largely crystalline HfO₂ with an oxide layer of 75% P and 25% Pr", "family": "dipole layers between amorphous silica and largely crystalline hafnia", "design": {"dopant": "P", "codopant": "Pr", "share": 25}, "added_cations_1e14_per_cm2": {"P": 5.44, "Pr": 1.81}, "method": "Learned potentials made this structure. NEP89 quenched the two films, and PET-MAD relaxed them, and then, with every mass set to 25 u, melted the middle of the stack at 5000 K, held it at 3200 K for 4.5 ps, cooled it to 1400 K in 9 ps and then to 100 K, and relaxed it. r²SCAN in our DFT code at 500 eV (PAW, Γ point, dipole correction) then relaxed it for up to 12 steps, towards 0.12 eV/Å. Atoms tagged 0 stayed where the potentials put them, and those tagged 2 moved as one body. The undoped stacks' and crystalline oxides' values were calculated beforehand in our DFT code, with the same PAW files. A threshold shift is the vacuum step of a blank, which is the same stack with a layer of HfO₂, less this stack's. The learned potential is poor for open 4f shells, so it melted La in place of Pr, and only the DFT relaxation tells the two apart. There Pr is trivalent, with its 4f electrons held in the core, so their levels are left out of the gap. In trials with P alone, no chain of bonds joined the silica to the hafnia in 3 of 16 cells. The shift of such a cell is that of two separate faces with the oxide between them, and not of a bonded gate stack.", "check_against_measurements": "This method missed its check: for six elements, differences between mean shifts were 0.32 V off, where 0.25 was allowed and predicting no change gives 0.44. That supports a large change's direction, and not its size. The other quantities are unchecked. No measured shift was compared for P. No measured shift was compared for Pr.", "limits": "There is no silicon channel, gate metal or fixed charge, and the layer was put at the interface by hand. The potentials have no explicit long-range electrostatics. PET-MAD's energies favour large dipoles more than r²SCAN's do, so it probably exaggerates differences between layers. The slab's free faces can set its gap. The melt's height is fixed by an assumed volume for each oxide, which the added thickness mostly repeats.", "note": "This is one small glass. Its step scatters from glass to glass by 0.6 to 1.2 V, depending on the layer, so only the mean of many is a prediction. A state's shares are as our DFT code divides it among the atoms, and another division would give other shares.", "caution": "Some of these results are doubtful; see the notes after them.", "zero_of_the_shifts": "The blank only adds HfO₂ to HfO₂, which should shift nothing, yet its vacuum step lies 0.26 ± 0.05 V from that of the stack with no layer, for an unknown cause. So the zero of these shifts is unsure by about that much, and those from the blank were mostly more negative than the measured ones.", "threshold_shift_of_all_cells_V": {"mean": -0.481, "standard_error": 0.098, "cells": 127, "mean_from_the_stack_with_no_layer": -0.208}, "r2SCAN": {"vacuum_step_hafnia_less_silica_eV": -1.725, "slab_gap_eV": 4.184, "highest_filled_state_shares": {"O": 0.95, "Si": 0.04, "Hf": 0.01, "P": 0.0, "Pr": 0.0}, "lowest_empty_state_shares": {"O": 0.4, "Si": 0.0, "Hf": 0.6, "P": 0.0, "Pr": 0.0}, "threshold_shift_V": 0.373, "largest_force_left_eV_per_angstrom": 0.085, "dopants": {"P": {"effective_coordination_number": 3.87, "oxygen_bond_angstrom": 1.533, "share_of_its_oxygens_on_Si": 0.05, "share_of_its_oxygens_on_Hf": 0.59}, "Pr": {"effective_coordination_number": 6.71, "oxygen_bond_angstrom": 2.459, "share_of_its_oxygens_on_Si": 0.0, "share_of_its_oxygens_on_Hf": 0.54}}, "Si_O_Si_bridges": 46, "oxygens_on_one_Si": 4, "O_O_bonds": 0}, "structure_from_the_learned_potentials": {"cell_angstrom": [10.5, 10.5, 30.0], "elements": "O O O O Si O O Si O Si O Si O O O O O Si Si O O Si Si Si O Si O O O Si O O O Si Si O O O Si O Si O O Si O Si O O Si O O O O O Si O O O O O O Si O Si Si O O O Si O O Si O O Hf O O O O O Hf O Hf Hf O O O Hf Hf O Hf Hf O O Hf Hf O O O O O O O O O Hf O O Hf Hf O O O O O O O Hf O O O Hf Hf Hf O Hf Hf O O O Hf O O O Hf O O O Hf O Hf O Hf O O O O O P O O O P O Pr P Pr O O O O O P O P O P O O O", "tags": "11101010110011101010101001111111010100000111000000000001100111001111000111221212221211212222211111112212122121221211212111211122221221122111212211111111111111111111111111", "positions_angstrom": [[2.392, 6.047, 11.402], [7.77, 8.33, 9.657], [9.816, 2.447, 12.033], [5.884, 2.443, 5.509], [0.739, 1.931, 11.508], [0.564, 1.267, 5.424], [7.25, 1.678, 12.112], [8.22, 1.629, 8.309], [10.297, 5.619, 11.498], [3.656, 5.508, 10.564], [4.979, 0.571, 7.275], [3.121, 4.092, 7.692], [4.416, 10.188, 11.624], [0.615, 9.572, 9.702], [0.928, 8.118, 11.918], [8.508, 2.124, 5.27], [9.248, 9.399, 11.549], [9.2, 8.319, 5.887], [1.451, 8.39, 8.982], [8.0, 7.351, 5.281], [5.6, 1.02, 9.772], [5.835, 0.018, 8.528], [7.962, 8.442, 11.276], [1.862, 1.843, 8.787], [3.276, 1.653, 5.641], [4.352, 7.859, 9.054], [8.442, 2.054, 9.823], [3.255, 4.824, 9.147], [8.071, 6.891, 11.776], [0.955, 6.682, 11.14], [8.042, 4.204, 11.325], [0.85, 6.994, 9.55], [7.012, 6.582, 7.558], [8.739, 5.624, 10.99], [3.934, 6.487, 6.179], [2.978, 8.582, 9.484], [9.583, 1.3, 7.506], [5.411, 6.386, 5.485], [4.66, 1.943, 6.459], [0.157, 7.94, 5.237], [6.974, 6.236, 5.956], [0.94, 0.368, 11.955], [3.118, 1.553, 9.792], [8.328, 2.58, 11.355], [1.915, 0.639, 7.695], [9.534, 1.0, 5.903], [1.792, 3.168, 7.824], [2.84, 7.321, 5.32], [8.152, 7.243, 8.518], [7.395, 0.229, 8.121], [2.162, 9.77, 5.434], [4.149, 7.168, 7.621], [7.429, 4.682, 5.638], [3.195, 5.057, 6.404], [1.643, 8.293, 5.817], [4.527, 2.015, 12.036], [4.689, 6.712, 10.174], [9.048, 9.944, 5.636], [7.467, 2.858, 7.551], [8.693, 5.961, 9.391], [4.186, 4.442, 11.672], [4.293, 0.99, 10.729], [4.41, 3.12, 7.548], [1.981, 0.748, 6.05], [3.51, 3.2, 12.458], [0.692, 2.023, 9.881], [5.452, 9.006, 8.863], [1.977, 2.833, 12.102], [7.337, 3.072, 5.943], [9.196, 7.953, 7.49], [1.437, 8.235, 7.414], [0.326, 9.51, 11.313], [8.741, 9.548, 18.774], [0.715, 8.465, 21.154], [2.159, 0.609, 24.335], [0.407, 7.008, 24.759], [8.833, 4.212, 18.826], [2.162, 9.856, 22.75], [9.1, 7.181, 20.083], [5.66, 9.863, 22.747], [9.158, 0.61, 24.333], [5.66, 7.336, 22.948], [9.412, 9.24, 20.641], [5.659, 0.613, 24.331], [0.778, 5.813, 20.292], [6.345, 5.698, 16.315], [5.659, 2.086, 22.941], [7.126, 10.338, 17.939], [7.41, 8.45, 23.231], [7.41, 4.567, 24.704], [5.659, 5.862, 24.336], [0.411, 3.195, 23.233], [3.91, 4.566, 24.707], [0.294, 3.472, 21.122], [7.17, 7.448, 19.482], [6.007, 0.275, 12.85], [5.909, 9.077, 19.01], [5.405, 6.448, 18.967], [8.722, 2.683, 15.406], [4.547, 7.719, 16.029], [0.409, 4.565, 24.704], [9.16, 7.331, 22.938], [2.277, 9.243, 19.11], [7.412, 7.01, 24.758], [7.344, 8.827, 21.107], [7.41, 3.2, 23.23], [2.159, 7.328, 22.945], [0.503, 7.639, 18.319], [3.908, 8.448, 23.235], [9.261, 5.117, 20.619], [7.41, 9.817, 24.706], [0.408, 9.815, 24.701], [7.52, 3.343, 21.069], [2.159, 2.078, 22.943], [0.199, 0.259, 20.133], [3.938, 0.83, 20.728], [3.907, 7.008, 24.763], [5.251, 4.998, 20.607], [9.16, 2.081, 22.943], [0.947, 6.16, 16.28], [3.788, 8.697, 21.093], [2.068, 4.256, 20.626], [3.909, 3.199, 23.232], [4.556, 6.111, 17.219], [7.154, 5.838, 20.715], [2.203, 10.405, 20.651], [2.159, 5.859, 24.336], [5.659, 4.614, 22.749], [3.909, 1.758, 24.759], [3.911, 9.817, 24.708], [7.238, 2.916, 19.194], [7.408, 1.76, 24.756], [9.157, 9.859, 22.748], [8.627, 0.26, 16.33], [5.403, 10.077, 20.694], [9.16, 4.608, 22.747], [0.409, 1.756, 24.762], [6.719, 0.948, 19.609], [2.082, 7.399, 19.946], [3.384, 5.908, 20.476], [9.159, 5.861, 24.33], [5.865, 9.768, 16.489], [0.41, 8.445, 23.23], [2.162, 4.607, 22.751], [1.578, 8.631, 16.324], [3.906, 3.508, 21.157], [6.848, 1.098, 14.712], [7.105, 1.873, 17.174], [1.398, 7.336, 17.09], [3.601, 4.795, 16.031], [5.078, 9.404, 14.189], [3.654, 3.256, 14.112], [2.835, 3.66, 15.377], [8.672, 6.155, 15.528], [9.972, 4.372, 16.468], [2.016, 2.42, 17.793], [0.43, 10.197, 17.7], [1.402, 3.852, 15.051], [6.858, 7.875, 15.121], [5.599, 3.882, 18.983], [2.197, 3.722, 18.575], [6.849, 9.215, 12.1], [7.85, 1.511, 15.773], [2.386, 1.174, 18.541], [7.444, 6.752, 16.114], [7.664, 7.482, 17.448], [5.528, 8.737, 15.443], [2.967, 2.479, 16.469], [2.723, 6.863, 17.893], [0.581, 2.268, 17.279]]}, "structure_after_r2SCAN": {"cell_angstrom": [10.5, 10.5, 30.0], "elements": "O O O O Si O O Si O Si O Si O O O O O Si Si O O Si Si Si O Si O O O Si O O O Si Si O O O Si O Si O O Si O Si O O Si O O O O O Si O O O O O O Si O Si Si O O O Si O O Si O O Hf O O O O O Hf O Hf Hf O O O Hf Hf O Hf Hf O O Hf Hf O O O O O O O O O Hf O O Hf Hf O O O O O O O Hf O O O Hf Hf Hf O Hf Hf O O O Hf O O O Hf O O O Hf O Hf O Hf O O O O O P O O O P O Pr P Pr O O O O O P O P O P O O O", "tags": "11101010110011101010101001111111010100000111000000000001100111001111000111221212221211212222211111112212122121221211212111211122221221122111212211111111111111111111111111", "positions_angstrom": [[2.399, 6.03, 11.413], [7.759, 8.325, 9.654], [9.783, 2.417, 12.028], [5.884, 2.443, 5.509], [0.699, 1.904, 11.485], [0.564, 1.267, 5.424], [7.208, 1.675, 12.083], [8.22, 1.629, 8.309], [10.299, 5.604, 11.498], [3.657, 5.498, 10.559], [4.979, 0.571, 7.275], [3.121, 4.092, 7.692], [4.372, 10.156, 11.489], [0.602, 9.546, 9.7], [0.923, 8.102, 11.914], [8.508, 2.124, 5.27], [9.239, 9.386, 11.548], [9.2, 8.319, 5.887], [1.45, 8.371, 8.983], [8.0, 7.351, 5.281], [5.602, 1.053, 9.755], [5.835, 0.018, 8.528], [7.956, 8.43, 11.272], [1.862, 1.843, 8.787], [3.276, 1.653, 5.641], [4.35, 7.854, 9.058], [8.437, 2.057, 9.819], [3.244, 4.828, 9.143], [8.076, 6.884, 11.774], [0.961, 6.664, 11.143], [8.036, 4.202, 11.325], [0.862, 6.971, 9.551], [7.012, 6.582, 7.558], [8.742, 5.617, 10.988], [3.934, 6.487, 6.179], [2.972, 8.567, 9.487], [9.583, 1.3, 7.506], [5.411, 6.386, 5.485], [4.66, 1.943, 6.459], [0.157, 7.94, 5.237], [6.974, 6.236, 5.956], [0.926, 0.352, 11.951], [3.127, 1.627, 9.768], [8.3, 2.577, 11.348], [1.915, 0.639, 7.695], [9.534, 1.0, 5.903], [1.792, 3.168, 7.824], [2.84, 7.321, 5.32], [8.152, 7.243, 8.518], [7.395, 0.229, 8.121], [2.162, 9.77, 5.434], [4.149, 7.168, 7.621], [7.429, 4.682, 5.638], [3.195, 5.057, 6.404], [1.643, 8.293, 5.817], [4.451, 1.966, 12.052], [4.692, 6.703, 10.174], [9.048, 9.944, 5.636], [7.467, 2.858, 7.551], [8.699, 5.965, 9.391], [4.174, 4.397, 11.645], [4.274, 1.006, 10.679], [4.41, 3.12, 7.548], [1.981, 0.748, 6.05], [3.447, 3.183, 12.428], [0.671, 1.974, 9.86], [5.443, 9.01, 8.865], [1.925, 2.838, 12.038], [7.337, 3.072, 5.943], [9.196, 7.953, 7.49], [1.437, 8.235, 7.414], [0.318, 9.489, 11.311], [8.346, 9.516, 18.58], [0.353, 8.516, 20.972], [1.782, 0.672, 24.15], [0.03, 7.071, 24.574], [8.494, 4.24, 18.61], [1.786, 9.919, 22.566], [8.73, 7.204, 19.915], [5.283, 9.926, 22.562], [8.782, 0.673, 24.148], [5.283, 7.399, 22.763], [9.031, 9.25, 20.454], [5.282, 0.676, 24.147], [0.399, 5.859, 20.112], [5.892, 5.667, 16.115], [5.282, 2.149, 22.757], [6.773, 10.387, 17.78], [7.034, 8.513, 23.046], [7.033, 4.631, 24.519], [5.282, 5.926, 24.151], [0.034, 3.258, 23.048], [3.534, 4.63, 24.523], [-0.074, 3.513, 20.943], [6.816, 7.467, 19.272], [5.932, 0.257, 12.757], [5.556, 9.107, 18.82], [5.032, 6.49, 18.78], [8.437, 2.706, 15.229], [4.185, 7.762, 15.823], [0.033, 4.628, 24.519], [8.783, 7.394, 22.753], [1.918, 9.29, 18.922], [7.036, 7.073, 24.573], [6.967, 8.86, 20.924], [7.034, 3.263, 23.045], [1.783, 7.392, 22.76], [0.102, 7.715, 18.139], [3.532, 8.511, 23.05], [8.884, 5.139, 20.421], [7.033, 9.881, 24.521], [0.031, 9.878, 24.517], [7.196, 3.385, 20.883], [1.783, 2.142, 22.758], [-0.205, 0.267, 19.929], [3.573, 0.858, 20.545], [3.531, 7.071, 24.578], [4.879, 5.041, 20.41], [8.784, 2.145, 22.759], [0.544, 6.228, 16.108], [3.403, 8.739, 20.91], [1.687, 4.314, 20.443], [3.532, 3.262, 23.048], [4.154, 6.188, 17.046], [6.783, 5.87, 20.526], [1.827, 10.452, 20.454], [1.782, 5.922, 24.152], [5.282, 4.677, 22.564], [3.532, 1.822, 24.574], [3.534, 9.88, 24.523], [6.892, 2.95, 19.015], [7.032, 1.823, 24.572], [8.78, 9.922, 22.563], [8.354, 0.312, 16.221], [5.034, 10.11, 20.506], [8.784, 4.671, 22.562], [0.033, 1.82, 24.577], [6.356, 0.988, 19.449], [1.706, 7.448, 19.759], [3.012, 5.953, 20.256], [8.782, 5.924, 24.146], [5.604, 9.728, 16.311], [0.034, 8.508, 23.045], [1.785, 4.67, 22.567], [1.168, 8.698, 16.138], [3.522, 3.567, 20.975], [6.567, 1.094, 14.619], [6.814, 1.931, 17.019], [0.99, 7.408, 16.909], [3.202, 4.814, 15.963], [4.847, 9.409, 13.996], [3.462, 3.259, 14.086], [2.529, 3.65, 15.271], [8.246, 5.988, 15.322], [9.675, 4.375, 16.299], [1.621, 2.44, 17.647], [0.04, 10.236, 17.537], [1.109, 3.824, 14.886], [6.532, 7.808, 14.952], [5.25, 3.9, 18.824], [1.755, 3.77, 18.387], [6.827, 9.196, 12.086], [7.582, 1.552, 15.643], [1.964, 1.225, 18.45], [7.058, 6.641, 15.924], [7.337, 7.34, 17.264], [5.235, 8.72, 15.253], [2.625, 2.468, 16.369], [2.322, 6.936, 17.701], [0.208, 2.255, 17.089]]}, "notes_on_the_results": {"known_limit": "Where our DFT code holds a lanthanide's 4f shell in the core, it uses pslibrary's PAW files with an added f projector. That projector was set by agreement with VASP, so a repeat in VASP isn't wholly independent. "}, "run_times": ["melt and quench of 2 cells with the learned potential PET-MAD, 64 runs (170 atoms): 2,153 to 7,219 s each on 4 vCPUs (AMD EPYC, Intel Xeon).", "r²SCAN relaxation in our DFT code, 128 runs (170 atoms): 154 to 1,458 s each on 16 vCPUs (AMD EPYC, Intel Xeon).", "HSE06 single point in our DFT code, 4 runs (170 atoms): 589 to 889 s each on 16 vCPUs (AMD EPYC, Intel Xeon)."]}